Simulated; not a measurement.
{"material": "amorphous Al₀.₆Hf₀.₄O₁.₄₆N₀.₁₆ on 4H-SiC", "family": "amorphous insulators on GaN and silicon carbide", "design": {"channel": "4H-SiC", "host": "Al", "guest": "Hf", "share": 0.4, "nitrogen": 0.1}, "what": "one cell of amorphous Al₀.₆Hf₀.₄O₁.₄₆N₀.₁₆", "formula": "Al27Hf18N7O66", "method": "Quenched from the melt with the learned potential PET-MAD, which also gave the vibrations, and relaxed with its cell in r²SCAN (our DFT code). The gap with vibrations is from one snapshot, so its difference from the gap at rest is noisy. A gap is at Γ. It passes over one filled level for every 20 anions, and up to as many empty ones that are spread over fewer than ten atoms. The optical permittivity is from r²SCAN in VASP.", "check_against_measurements": {"summary": "Barriers for holes were compared with 18 photoemission values from three groups, mostly of simple oxides on GaN. A change of insulator within one group's values was 0.63 eV off, against 1.03 eV for predicting no change, but among the metal oxides alone it was hardly better than predicting no change. Barriers for electrons failed the same check (1.6 eV off, no better than no change), and oxynitrides, the interface's own dipole and the other properties are unchecked.", "properties": {"barrier for holes": {"bar": "missed, with an error in a change of 0.63 eV, where 0.5 was allowed and predicting no change gives 1.03", "least_change_taken_as_resolved": "0.65 eV"}}, "failed": {"barrier for electrons": "an error in a change of 1.63 eV, against a bar of 0.50 and 1.60 for predicting no change"}}, "known_limit": "Against 12 measured cases on GaN and SiC, ten of this method's conduction edges were within about 0.8 eV, as often high as low. MgO's was about 3 eV too low, and that of an oxide of Al and Ti 1.5 eV too high. So a change in the barrier for electrons between insulators was no better than predicting none.", "caveats": ["By our own rule, a cell is partly crystallised if its cations' strongest Bragg peak is over half a perfect crystal's. Glassy ones have 0.15 to 0.4 of it, and some lie between.", "The hybrid's gaps of these glasses can miss those of real films by about 2 eV either way. Silica's is 9.9 eV against a measured 8.9 (Afanas'ev and Stesmans, 2000), and MgO's barriers on GaN are 2.3 eV for holes and 0.1 for electrons, against a measured 1.2 and 2.8 (Supardan and colleagues, 2019)."], "quench_ps": 14.1, "partly_crystallised": false, "density_g_cm3": 5.689, "optical_permittivity_zz": 3.443, "gap_ev": {"r2scan": 3.809, "hse06": 4.723, "dielectric_dependent_pbe0": 5.818, "dielectric_dependent_pbe0_with_vibrations": 5.409}, "cations": {"Al": {"anions_around": 4.296, "median_bond_angstrom": 1.804}, "Hf": {"anions_around": 6.111, "median_bond_angstrom": 2.113}}, "largest_force_left_ev_angstrom": 0.032, "structure_from_learned_potential": {"lattice_angstrom": [[11.448, 0.0, 0.0], [0.0, 11.448, 0.0], [0.0, 0.0, 11.448]], "sites_fractional": [["O", 0.6017, 0.7862, 0.2612], ["O", 0.2736, 0.5186, 0.3711], ["N", 0.6624, 0.9631, 0.55], ["O", 0.293, 0.1878, 0.962], ["O", 0.5582, 0.8602, 0.7483], ["O", 0.6838, 0.8911, 0.0456], ["O", 0.2787, 0.765, 0.6977], ["Hf", 0.6513, 0.3625, 0.6295], ["O", 0.0366, 0.1458, 0.5452], ["O", 0.3425, 0.7048, 0.9456], ["O", 0.0431, 0.8066, 0.7096], ["N", 0.822, 0.7082, 0.5263], ["O", 0.6648, 0.2742, 0.2063], ["O", 0.0664, 0.0766, 0.0638], ["Al", 0.3902, 0.1813, 0.7174], ["O", 0.697, 0.0358, 0.8455], ["Hf", 0.4556, 0.764, 0.6495], ["Al", 0.3497, 0.7082, 0.1023], ["O", 0.2625, 0.5776, 0.1348], ["Hf", 0.8664, 0.5089, 0.6196], ["O", 0.2571, 0.8111, 0.1696], ["Hf", 0.7564, 0.857, 0.1979], ["Hf", 0.6752, 0.4129, 0.339], ["Al", 0.691, 0.6338, 0.4716], ["Hf", 0.8143, 0.8814, 0.5959], ["O", 0.6308, 0.6773, 0.9002], ["Al", 0.8822, 0.1834, 0.5714], ["O", 0.3714, 0.2974, 0.3414], ["O", 0.4436, 0.6366, 0.7682], ["Al", 0.275, 0.657, 0.8103], ["Al", 0.1479, 0.2245, 0.6236], ["Al", 0.4116, 0.4651, 0.752], ["O", 0.4972, 0.6538, 0.0842], ["O", 0.1001, 0.0726, 0.3291], ["Hf", 0.0084, 0.4374, 0.2398], ["Hf", 0.1513, 0.2341, 0.0653], ["Al", 0.5402, 0.009, 0.6488], ["O", 0.6681, 0.5929, 0.3245], ["N", 0.8605, 0.3227, 0.6492], ["O", 0.7896, 0.1324, 0.0747], ["Hf", 0.977, 0.7976, 0.8662], ["O", 0.868, 0.0532, 0.6652], ["Al", 0.4153, 0.0316, 0.3151], ["N", 0.7382, 0.4786, 0.5003], ["O", 0.5254, 0.4705, 0.2431], ["Al", 0.553, 0.628, 0.2257], ["O", 0.9795, 0.4469, 0.8475], ["O", 0.0992, 0.3066, 0.7411], ["O", 0.258, 0.1497, 0.1822], ["Hf", 0.6784, 0.8539, 0.8757], ["Al", 0.1668, 0.5404, 0.0157], ["Al", 0.7374, 0.5676, 0.8811], ["Al", 0.9459, 0.3086, 0.7846], ["O", 0.8498, 0.7279, 0.2593], ["O", 0.4575, 0.0527, 0.1693], ["O", 0.4386, 0.4765, 0.9109], ["O", 0.1368, 0.6129, 0.8779], ["Hf", 0.1355, 0.4751, 0.478], ["O", 0.7375, 0.5157, 0.7388], ["O", 0.4809, 0.0768, 0.784], ["Al", 0.9157, 0.0464, 0.0425], ["Al", 0.4914, 0.7846, 0.3673], ["O", 0.0289, 0.5377, 0.0828], ["O", 0.5454, 0.1119, 0.3623], ["O", 0.9086, 0.9635, 0.9091], ["O", 0.2151, 0.3116, 0.5164], ["Al", 0.2992, 0.0183, 0.5482], ["Al", 0.1573, 0.7994, 0.6086], ["O", 0.2014, 0.3964, 0.969], ["O", 0.5452, 0.713, 0.5004], ["O", 0.8091, 0.8259, 0.7675], ["O", 0.5454, 0.1633, 0.0077], ["O", 0.1687, 0.9389, 0.5371], ["Hf", 0.193, 0.224, 0.3457], ["O", 0.5849, 0.3187, 0.4596], ["Al", 0.4833, 0.6253, 0.9291], ["O", 0.6359, 0.2625, 0.7715], ["Hf", 0.3576, 0.4321, 0.2335], ["O", 0.3235, 0.1061, 0.421], ["O", 0.0499, 0.3438, 0.3831], ["Hf", 0.8064, 0.3174, 0.0924], ["O", 0.4078, 0.6789, 0.2864], ["O", 0.1817, 0.7088, 0.4866], ["O", 0.5102, 0.4524, 0.6412], ["Hf", 0.1016, 0.9106, 0.1502], ["O", 0.7889, 0.1667, 0.4544], ["Al", 0.6845, 0.062, 0.426], ["O", 0.9807, 0.3041, 0.1003], ["O", 0.411, 0.9314, 0.602], ["Al", 0.5927, 0.1496, 0.8616], ["O", 0.395, 0.3253, 0.0936], ["Al", 0.0523, 0.0116, 0.4601], ["O", 0.9176, 0.932, 0.1493], ["O", 0.8752, 0.6557, 0.909], ["N", 0.046, 0.5238, 0.6208], ["N", 0.0498, 0.5798, 0.3421], ["O", 0.9394, 0.9068, 0.4683], ["O", 0.081, 0.8145, 0.2982], ["O", 0.1765, 0.3515, 0.2067], ["Al", 0.8447, 0.0704, 0.8138], ["Al", 0.3908, 0.1656, 0.0824], ["Hf", 0.2141, 0.6859, 0.3168], ["Al", 0.9265, 0.5206, 0.971], ["O", 0.477, 0.161, 0.5876], ["Al", 0.3493, 0.346, 0.9417], ["O", 0.3742, 0.3131, 0.7877], ["N", 0.7795, 0.4569, 0.9911], ["Hf", 0.9508, 0.7278, 0.391], ["O", 0.2587, 0.1224, 0.66], ["O", 0.2647, 0.5144, 0.7346], ["O", 0.8346, 0.4106, 0.246], ["Hf", 0.6312, 0.1137, 0.1617], ["Al", 0.4648, 0.2233, 0.4443], ["O", 0.9038, 0.1957, 0.8772], ["O", 0.079, 0.8247, 0.0038], ["Al", 0.1132, 0.4754, 0.7611], ["O", 0.3969, 0.8974, 0.3752], ["O", 0.7159, 0.0038, 0.2811]]}, "structure_after_r2scan": {"lattice_angstrom": [[11.436, 0.181, 0.1], [0.181, 11.289, -0.169], [0.1, -0.169, 11.528]], "sites_fractional": [["O", 0.5952, 0.8018, 0.2724], ["O", 0.2734, 0.515, 0.3626], ["N", 0.6672, 0.9558, 0.5505], ["O", 0.2912, 0.1827, 0.9545], ["O", 0.5696, 0.8509, 0.7581], ["O", 0.6883, 0.9062, 0.0557], ["O", 0.2837, 0.7585, 0.6974], ["Hf", 0.643, 0.3303, 0.6032], ["O", 0.0341, 0.1398, 0.5383], ["O", 0.3413, 0.7147, 0.943], ["O", 0.0523, 0.8101, 0.7171], ["N", 0.8224, 0.7029, 0.5193], ["O", 0.6599, 0.2743, 0.1933], ["O", 0.0563, 0.0828, 0.0695], ["Al", 0.3947, 0.1841, 0.7023], ["O", 0.6975, 0.031, 0.8405], ["Hf", 0.4616, 0.7547, 0.6625], ["Al", 0.3382, 0.7251, 0.0946], ["O", 0.2578, 0.5935, 0.1357], ["Hf", 0.8613, 0.5034, 0.613], ["O", 0.2667, 0.8323, 0.1817], ["Hf", 0.7552, 0.8584, 0.2056], ["Hf", 0.6667, 0.4172, 0.326], ["Al", 0.69, 0.6279, 0.4728], ["Hf", 0.8198, 0.8737, 0.6003], ["O", 0.6287, 0.6828, 0.9148], ["Al", 0.8791, 0.1784, 0.5796], ["O", 0.3612, 0.2926, 0.3241], ["O", 0.448, 0.6288, 0.7764], ["Al", 0.2711, 0.6594, 0.8146], ["Al", 0.1498, 0.2164, 0.6125], ["Al", 0.4192, 0.4624, 0.758], ["O", 0.4855, 0.6692, 0.0922], ["O", 0.1032, 0.0579, 0.3239], ["Hf", 0.0022, 0.4357, 0.2361], ["Hf", 0.1482, 0.2325, 0.0565], ["Al", 0.5558, 0.983, 0.6657], ["O", 0.6555, 0.5984, 0.326], ["N", 0.8592, 0.3235, 0.6527], ["O", 0.7908, 0.1293, 0.0698], ["Hf", 0.9957, 0.7899, 0.8773], ["O", 0.8725, 0.0494, 0.67], ["Al", 0.4148, 0.0302, 0.3095], ["N", 0.7316, 0.4685, 0.4939], ["O", 0.5168, 0.4782, 0.2287], ["Al", 0.5391, 0.6378, 0.2315], ["O", 0.9908, 0.4496, 0.8518], ["O", 0.0991, 0.2976, 0.7351], ["O", 0.2515, 0.1378, 0.171], ["Hf", 0.6945, 0.8523, 0.8841], ["Al", 0.1622, 0.5494, 0.0185], ["Al", 0.7426, 0.5773, 0.8845], ["Al", 0.9441, 0.3124, 0.7862], ["O", 0.8458, 0.7211, 0.256], ["O", 0.4588, 0.0468, 0.1653], ["O", 0.44, 0.4752, 0.9189], ["O", 0.132, 0.6368, 0.8905], ["Hf", 0.1331, 0.4775, 0.472], ["O", 0.7566, 0.5528, 0.7389], ["O", 0.4852, 0.0802, 0.7714], ["Al", 0.9141, 0.0333, 0.0499], ["Al", 0.494, 0.7925, 0.388], ["O", 0.0257, 0.5439, 0.0874], ["O", 0.5394, 0.1086, 0.3619], ["O", 0.9041, 0.9576, 0.9134], ["O", 0.2102, 0.3094, 0.5079], ["Al", 0.3154, 0.0003, 0.5294], ["Al", 0.1617, 0.7958, 0.6108], ["O", 0.2045, 0.4035, 0.972], ["O", 0.5486, 0.7125, 0.5118], ["O", 0.817, 0.818, 0.7667], ["O", 0.5439, 0.1511, 0.0005], ["O", 0.1784, 0.9302, 0.5322], ["Hf", 0.1885, 0.221, 0.3363], ["O", 0.5649, 0.3316, 0.4309], ["Al", 0.4833, 0.6268, 0.9368], ["O", 0.6412, 0.2581, 0.7637], ["Hf", 0.3535, 0.4292, 0.2221], ["O", 0.3207, 0.1111, 0.4162], ["O", 0.0449, 0.34, 0.3759], ["Hf", 0.8055, 0.3162, 0.0794], ["O", 0.4073, 0.688, 0.3137], ["O", 0.1799, 0.6956, 0.4913], ["O", 0.5191, 0.4449, 0.6459], ["Hf", 0.1066, 0.9265, 0.1674], ["O", 0.7559, 0.1797, 0.4888], ["Al", 0.6742, 0.0627, 0.4328], ["O", 0.9797, 0.3129, 0.0871], ["O", 0.4218, 0.9243, 0.612], ["Al", 0.5928, 0.1515, 0.8541], ["O", 0.3947, 0.3144, 0.0877], ["Al", 0.0598, 1.0, 0.4579], ["O", 0.9181, 0.9304, 0.1618], ["O", 0.8748, 0.6676, 0.9292], ["N", 0.0449, 0.5179, 0.6192], ["N", 0.0484, 0.576, 0.3408], ["O", 0.9435, 0.9029, 0.4729], ["O", 0.0829, 0.812, 0.3014], ["O", 0.1719, 0.3486, 0.1994], ["Al", 0.8468, 0.0695, 0.8186], ["Al", 0.3889, 0.1537, 0.0729], ["Hf", 0.2202, 0.6874, 0.3212], ["Al", 0.9268, 0.5229, 0.9758], ["O", 0.4853, 0.1987, 0.5791], ["Al", 0.3495, 0.3433, 0.9406], ["O", 0.3771, 0.3114, 0.7886], ["N", 0.7809, 0.4589, 0.9841], ["Hf", 0.9477, 0.7248, 0.3849], ["O", 0.2697, 0.1184, 0.6418], ["O", 0.2636, 0.5122, 0.7474], ["O", 0.8295, 0.4087, 0.2364], ["Hf", 0.6331, 0.1085, 0.1544], ["Al", 0.4521, 0.2309, 0.4336], ["O", 0.8989, 0.2016, 0.8768], ["O", 0.0878, 0.8426, 0.013], ["Al", 0.1148, 0.4625, 0.7505], ["O", 0.3939, 0.91, 0.398], ["O", 0.7236, 0.0136, 0.2879]]}, "run_times": ["r²SCAN and HSE06 on the channel's crystal in our DFT code (8 atoms): 8 s on 16 vCPUs (Intel Xeon).", "melt, quench and vibrations of the glass with PET-MAD, 6 runs (118 atoms): 2,426 to 2,753 s each on 4 vCPUs (AMD EPYC).", "r²SCAN relaxation of the glass in our DFT code, 6 runs (118 atoms): 127 to 663 s each on 16 vCPUs (AMD EPYC, Intel Xeon).", "levels of the glass in our DFT code, once with HSE06 and twice with dielectric-dependent PBE0, 6 runs (118 atoms): 351 to 636 s each on 16 vCPUs (AMD EPYC, Intel Xeon).", "melt and quench of the insulator on the channel with PET-MAD, 10 runs (284 atoms): 878 to 2,027 s each on 16 vCPUs (AMD EPYC, Intel Xeon).", "r²SCAN relaxation of the stack in our DFT code, 10 runs (380 atoms): 196 to 618 s each on 16 vCPUs (AMD EPYC, Intel Xeon)."]}